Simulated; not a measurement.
{"series": "A molecule breaks one of a surface atom's bonds (the etchant: HF; the surface: α-cristobalite SiO₂(101) with 4.9 single silanols per nm²; the site: 1; the bond: to Cl; the atom's end groups: Cl; the atom's bonds to the solid: 3)", "what_changes": "the proton's relay", "about": "These values are gathered from the members' own records, and the series may have further members that aren't given here. A pair of members is compared in the methods that have both. The methods disagree on it if two put it in opposite orders, each by more than any stated margin, and it's otherwise too close to tell if one is within that margin. Signs are counted likewise. A percentage is null where the mean size is within the margin. Agreement between methods doesn't show that they're right.", "quantities": [{"quantity": "the barrier from the lowest earlier minimum on the surface to the saddle, in eV", "methods_and_checks": ["Plane-wave PAW DFT on slabs in VASP 6.6.1, with no zero-point terms. A learned potential proposed the structures, r²SCAN+rVV10 converged them, and any other method is a single point on those. Where 17 saddles from the same search were set against experiments, mostly for small molecules on silicon and metals, r²SCAN+rVV10's energy from the gas was off by 0.38 eV on average (70% of their mean size), and too low in 16. Against seven measured activation energies of eliminations from silanes, halodisilanes and germanes in the gas, r²SCAN+rVV10 with zero-point terms was off by 0.18 eV on average (8%), and missed our mark on the changes between like reactions (0.28 eV off, or about 100% of their mean size). On those molecules ωB97M-V (7%) and CCSD(T) (5%) met our marks. The highest step of one atom's removal didn't predict the measured activation energies of eight whole etches of Si and SiO₂, and missed our mark. Three of those, all by halogens or their atoms, had a stage for which no path to a stable product was found, and the other five were off by 0.8 eV on average (about 80%). These checks, and any counts of repeated searches, are from calculations in our DFT code, another code. The quickest 26 of 28 steps that were searched afresh in both codes had the same sort of outcome, though in one a search found only a part of the path. Their r²SCAN+rVV10 barriers and other energies differed by a mean 0.018 eV (under 2%), and by at most 0.05 eV but for two reaction energies (0.13 and 0.28 eV), whose searches probably found different products. The other 2 weren't compared. RPBE has no dispersion term, so can put a state that dispersion binds, as it does a large adsorbed molecule, far too high. The methods' agreement is therefore also counted without it. A value “on a cluster” is a hybrid's on the slab, corrected to the named method on a cluster that is cut from it, and so isn't independent of that hybrid's."], "members": [{"member": "H₂O", "r²SCAN+rVV10": 1.09, "CCSD(T) on a cluster": 1.3, "HSE06-D3(BJ)": 1.26, "rev-vdW-DF2": 1.15, "RPBE": 1.53, "ωB97M-V on a cluster": 1.19}, {"member": "none", "note": "Its own record lists a doubt.", "r²SCAN+rVV10": 1.81, "CCSD(T) on a cluster": 2.08, "HSE06-D3(BJ)": 1.92, "rev-vdW-DF2": 1.74, "RPBE": 1.8, "ωB97M-V on a cluster": 1.93}], "agreement": {"margin": 0.03, "all methods but CCSD(T) on a cluster and RPBE and ωB97M-V on a cluster": {"on_each_member's_sign": {"agree": 2, "disagree": 0}, "on_each_pair's_order": {"agree": 1, "disagree": 0}}, "all methods": {"on_each_member's_sign": {"agree": 2, "disagree": 0}, "on_each_pair's_order": {"agree": 1, "disagree": 0}}, "HSE06-D3(BJ) against r²SCAN+rVV10": {"on_each_member's_sign": {"agree": 2, "disagree": 0}, "on_each_pair's_order": {"agree": 1, "disagree": 0}, "mean_difference": 0.14, "mean_absolute_difference_as_percent_of_the_mean_size": 9.7, "mean_absolute_difference_in_changes_between_members_as_percent_of_their_mean_size": 8.3}, "rev-vdW-DF2 against r²SCAN+rVV10": {"on_each_member's_sign": {"agree": 2, "disagree": 0}, "on_each_pair's_order": {"agree": 1, "disagree": 0}, "mean_difference": -0.005, "mean_absolute_difference_as_percent_of_the_mean_size": 4.5, "mean_absolute_difference_in_changes_between_members_as_percent_of_their_mean_size": 18.1}, "CCSD(T) on a cluster against r²SCAN+rVV10": {"on_each_member's_sign": {"agree": 2, "disagree": 0}, "on_each_pair's_order": {"agree": 1, "disagree": 0}, "mean_difference": 0.24, "mean_absolute_difference_as_percent_of_the_mean_size": 16.6, "mean_absolute_difference_in_changes_between_members_as_percent_of_their_mean_size": 8.3}, "RPBE against r²SCAN+rVV10": {"on_each_member's_sign": {"agree": 2, "disagree": 0}, "on_each_pair's_order": {"agree": 1, "disagree": 0}, "mean_difference": 0.215, "mean_absolute_difference_as_percent_of_the_mean_size": 15.5, "mean_absolute_difference_in_changes_between_members_as_percent_of_their_mean_size": 62.5}, "ωB97M-V on a cluster against r²SCAN+rVV10": {"on_each_member's_sign": {"agree": 2, "disagree": 0}, "on_each_pair's_order": {"agree": 1, "disagree": 0}, "mean_difference": 0.11, "mean_absolute_difference_as_percent_of_the_mean_size": 7.6, "mean_absolute_difference_in_changes_between_members_as_percent_of_their_mean_size": 2.8}}}, {"quantity": "the largest rise on the whole way from the reactants to the products, any desorption included, in eV", "methods_and_checks": ["Plane-wave PAW DFT on slabs in VASP 6.6.1, with no zero-point terms. A learned potential proposed the structures, r²SCAN+rVV10 converged them, and any other method is a single point on those. Where 17 saddles from the same search were set against experiments, mostly for small molecules on silicon and metals, r²SCAN+rVV10's energy from the gas was off by 0.38 eV on average (70% of their mean size), and too low in 16. Against seven measured activation energies of eliminations from silanes, halodisilanes and germanes in the gas, r²SCAN+rVV10 with zero-point terms was off by 0.18 eV on average (8%), and missed our mark on the changes between like reactions (0.28 eV off, or about 100% of their mean size). On those molecules ωB97M-V (7%) and CCSD(T) (5%) met our marks. The highest step of one atom's removal didn't predict the measured activation energies of eight whole etches of Si and SiO₂, and missed our mark. Three of those, all by halogens or their atoms, had a stage for which no path to a stable product was found, and the other five were off by 0.8 eV on average (about 80%). These checks, and any counts of repeated searches, are from calculations in our DFT code, another code. The quickest 26 of 28 steps that were searched afresh in both codes had the same sort of outcome, though in one a search found only a part of the path. Their r²SCAN+rVV10 barriers and other energies differed by a mean 0.018 eV (under 2%), and by at most 0.05 eV but for two reaction energies (0.13 and 0.28 eV), whose searches probably found different products. The other 2 weren't compared. RPBE has no dispersion term, so can put a state that dispersion binds, as it does a large adsorbed molecule, far too high. The methods' agreement is therefore also counted without it. A value “on a cluster” is a hybrid's on the slab, corrected to the named method on a cluster that is cut from it, and so isn't independent of that hybrid's."], "members": [{"member": "H₂O", "note": "It includes the relay's own desorption.", "r²SCAN+rVV10": 1.14, "CCSD(T) on a cluster": 1.3, "HSE06-D3(BJ)": 1.26, "rev-vdW-DF2": 1.15, "RPBE": 1.53, "ωB97M-V on a cluster": 1.19}, {"member": "none", "note": "Its own record lists a doubt.", "r²SCAN+rVV10": 1.81, "CCSD(T) on a cluster": 2.08, "HSE06-D3(BJ)": 1.92, "rev-vdW-DF2": 1.74, "RPBE": 1.8, "ωB97M-V on a cluster": 1.93}], "agreement": {"margin": 0.03, "all methods but CCSD(T) on a cluster and RPBE and ωB97M-V on a cluster": {"on_each_member's_sign": {"agree": 2, "disagree": 0}, "on_each_pair's_order": {"agree": 1, "disagree": 0}}, "all methods": {"on_each_member's_sign": {"agree": 2, "disagree": 0}, "on_each_pair's_order": {"agree": 1, "disagree": 0}}, "HSE06-D3(BJ) against r²SCAN+rVV10": {"on_each_member's_sign": {"agree": 2, "disagree": 0}, "on_each_pair's_order": {"agree": 1, "disagree": 0}, "mean_difference": 0.115, "mean_absolute_difference_as_percent_of_the_mean_size": 7.8, "mean_absolute_difference_in_changes_between_members_as_percent_of_their_mean_size": 1.5}, "rev-vdW-DF2 against r²SCAN+rVV10": {"on_each_member's_sign": {"agree": 2, "disagree": 0}, "on_each_pair's_order": {"agree": 1, "disagree": 0}, "mean_difference": -0.03, "mean_absolute_difference_as_percent_of_the_mean_size": 2.7, "mean_absolute_difference_in_changes_between_members_as_percent_of_their_mean_size": 11.9}, "CCSD(T) on a cluster against r²SCAN+rVV10": {"on_each_member's_sign": {"agree": 2, "disagree": 0}, "on_each_pair's_order": {"agree": 1, "disagree": 0}, "mean_difference": 0.215, "mean_absolute_difference_as_percent_of_the_mean_size": 14.6, "mean_absolute_difference_in_changes_between_members_as_percent_of_their_mean_size": 16.4}, "RPBE against r²SCAN+rVV10": {"on_each_member's_sign": {"agree": 2, "disagree": 0}, "on_each_pair's_order": {"agree": 1, "disagree": 0}, "mean_difference": 0.19, "mean_absolute_difference_as_percent_of_the_mean_size": 13.6, "mean_absolute_difference_in_changes_between_members_as_percent_of_their_mean_size": 59.7}, "ωB97M-V on a cluster against r²SCAN+rVV10": {"on_each_member's_sign": {"agree": 2, "disagree": 0}, "on_each_pair's_order": {"agree": 1, "disagree": 0}, "mean_difference": 0.085, "mean_absolute_difference_as_percent_of_the_mean_size": 5.8, "mean_absolute_difference_in_changes_between_members_as_percent_of_their_mean_size": 10.4}}}, {"quantity": "the saddle's energy from the gas, in eV", "methods_and_checks": ["Plane-wave PAW DFT on slabs in VASP 6.6.1, with no zero-point terms. A learned potential proposed the structures, r²SCAN+rVV10 converged them, and any other method is a single point on those. Where 17 saddles from the same search were set against experiments, mostly for small molecules on silicon and metals, r²SCAN+rVV10's energy from the gas was off by 0.38 eV on average (70% of their mean size), and too low in 16. Against seven measured activation energies of eliminations from silanes, halodisilanes and germanes in the gas, r²SCAN+rVV10 with zero-point terms was off by 0.18 eV on average (8%), and missed our mark on the changes between like reactions (0.28 eV off, or about 100% of their mean size). On those molecules ωB97M-V (7%) and CCSD(T) (5%) met our marks. The highest step of one atom's removal didn't predict the measured activation energies of eight whole etches of Si and SiO₂, and missed our mark. Three of those, all by halogens or their atoms, had a stage for which no path to a stable product was found, and the other five were off by 0.8 eV on average (about 80%). These checks, and any counts of repeated searches, are from calculations in our DFT code, another code. The quickest 26 of 28 steps that were searched afresh in both codes had the same sort of outcome, though in one a search found only a part of the path. Their r²SCAN+rVV10 barriers and other energies differed by a mean 0.018 eV (under 2%), and by at most 0.05 eV but for two reaction energies (0.13 and 0.28 eV), whose searches probably found different products. The other 2 weren't compared. RPBE has no dispersion term, so can put a state that dispersion binds, as it does a large adsorbed molecule, far too high. The methods' agreement is therefore also counted without it. A value “on a cluster” is a hybrid's on the slab, corrected to the named method on a cluster that is cut from it, and so isn't independent of that hybrid's."], "members": [{"member": "H₂O", "r²SCAN+rVV10": -0.32, "CCSD(T) on a cluster": 0.09, "HSE06-D3(BJ)": -0.07, "rev-vdW-DF2": -0.16, "RPBE": 0.74, "ωB97M-V on a cluster": -0.07}, {"member": "none", "note": "Its own record lists a doubt.", "r²SCAN+rVV10": 1.09, "CCSD(T) on a cluster": 1.4, "HSE06-D3(BJ)": 1.24, "rev-vdW-DF2": 1.09, "RPBE": 1.39, "ωB97M-V on a cluster": 1.25}], "agreement": {"margin": 0.03, "all methods but CCSD(T) on a cluster and RPBE and ωB97M-V on a cluster": {"on_each_member's_sign": {"agree": 2, "disagree": 0}, "on_each_pair's_order": {"agree": 1, "disagree": 0}}, "all methods": {"on_each_member's_sign": {"agree": 1, "disagree": 1}, "on_each_pair's_order": {"agree": 1, "disagree": 0}}, "HSE06-D3(BJ) against r²SCAN+rVV10": {"on_each_member's_sign": {"agree": 2, "disagree": 0}, "on_each_pair's_order": {"agree": 1, "disagree": 0}, "mean_difference": 0.2, "mean_absolute_difference_as_percent_of_the_mean_size": 28.4, "mean_absolute_difference_in_changes_between_members_as_percent_of_their_mean_size": 7.1}, "rev-vdW-DF2 against r²SCAN+rVV10": {"on_each_member's_sign": {"agree": 2, "disagree": 0}, "on_each_pair's_order": {"agree": 1, "disagree": 0}, "mean_difference": 0.08, "mean_absolute_difference_as_percent_of_the_mean_size": 11.3, "mean_absolute_difference_in_changes_between_members_as_percent_of_their_mean_size": 11.3}, "CCSD(T) on a cluster against r²SCAN+rVV10": {"on_each_member's_sign": {"agree": 1, "disagree": 1}, "on_each_pair's_order": {"agree": 1, "disagree": 0}, "mean_difference": 0.36, "mean_absolute_difference_as_percent_of_the_mean_size": 51.1, "mean_absolute_difference_in_changes_between_members_as_percent_of_their_mean_size": 7.1}, "RPBE against r²SCAN+rVV10": {"on_each_member's_sign": {"agree": 1, "disagree": 1}, "on_each_pair's_order": {"agree": 1, "disagree": 0}, "mean_difference": 0.68, "mean_absolute_difference_as_percent_of_the_mean_size": 96.5, "mean_absolute_difference_in_changes_between_members_as_percent_of_their_mean_size": 53.9}, "ωB97M-V on a cluster against r²SCAN+rVV10": {"on_each_member's_sign": {"agree": 2, "disagree": 0}, "on_each_pair's_order": {"agree": 1, "disagree": 0}, "mean_difference": 0.205, "mean_absolute_difference_as_percent_of_the_mean_size": 29.1, "mean_absolute_difference_in_changes_between_members_as_percent_of_their_mean_size": 6.4}}}, {"quantity": "the adsorption energy, in eV", "methods_and_checks": ["Plane-wave PAW DFT on slabs in VASP 6.6.1, with no zero-point terms. A learned potential proposed the structures, r²SCAN+rVV10 converged them, and any other method is a single point on those. Where 17 saddles from the same search were set against experiments, mostly for small molecules on silicon and metals, r²SCAN+rVV10's energy from the gas was off by 0.38 eV on average (70% of their mean size), and too low in 16. Against seven measured activation energies of eliminations from silanes, halodisilanes and germanes in the gas, r²SCAN+rVV10 with zero-point terms was off by 0.18 eV on average (8%), and missed our mark on the changes between like reactions (0.28 eV off, or about 100% of their mean size). On those molecules ωB97M-V (7%) and CCSD(T) (5%) met our marks. The highest step of one atom's removal didn't predict the measured activation energies of eight whole etches of Si and SiO₂, and missed our mark. Three of those, all by halogens or their atoms, had a stage for which no path to a stable product was found, and the other five were off by 0.8 eV on average (about 80%). These checks, and any counts of repeated searches, are from calculations in our DFT code, another code. The quickest 26 of 28 steps that were searched afresh in both codes had the same sort of outcome, though in one a search found only a part of the path. Their r²SCAN+rVV10 barriers and other energies differed by a mean 0.018 eV (under 2%), and by at most 0.05 eV but for two reaction energies (0.13 and 0.28 eV), whose searches probably found different products. The other 2 weren't compared. RPBE has no dispersion term, so can put a state that dispersion binds, as it does a large adsorbed molecule, far too high. The methods' agreement is therefore also counted without it. A value “on a cluster” is a hybrid's on the slab, corrected to the named method on a cluster that is cut from it, and so isn't independent of that hybrid's."], "members": [{"member": "H₂O", "r²SCAN+rVV10": -1.41, "CCSD(T) on a cluster": -1.2, "HSE06-D3(BJ)": -1.32, "rev-vdW-DF2": -1.31, "RPBE": -0.79, "ωB97M-V on a cluster": -1.26}, {"member": "none", "note": "Its own record lists a doubt.", "r²SCAN+rVV10": -0.72, "CCSD(T) on a cluster": -0.67, "HSE06-D3(BJ)": -0.68, "rev-vdW-DF2": -0.65, "RPBE": -0.41, "ωB97M-V on a cluster": -0.68}], "agreement": {"margin": 0.03, "all methods but CCSD(T) on a cluster and RPBE and ωB97M-V on a cluster": {"on_each_member's_sign": {"agree": 2, "disagree": 0}, "on_each_pair's_order": {"agree": 1, "disagree": 0}}, "all methods": {"on_each_member's_sign": {"agree": 2, "disagree": 0}, "on_each_pair's_order": {"agree": 1, "disagree": 0}}, "HSE06-D3(BJ) against r²SCAN+rVV10": {"on_each_member's_sign": {"agree": 2, "disagree": 0}, "on_each_pair's_order": {"agree": 1, "disagree": 0}, "mean_difference": 0.065, "mean_absolute_difference_as_percent_of_the_mean_size": 6.1, "mean_absolute_difference_in_changes_between_members_as_percent_of_their_mean_size": 7.2}, "rev-vdW-DF2 against r²SCAN+rVV10": {"on_each_member's_sign": {"agree": 2, "disagree": 0}, "on_each_pair's_order": {"agree": 1, "disagree": 0}, "mean_difference": 0.085, "mean_absolute_difference_as_percent_of_the_mean_size": 8.0, "mean_absolute_difference_in_changes_between_members_as_percent_of_their_mean_size": 4.3}, "CCSD(T) on a cluster against r²SCAN+rVV10": {"on_each_member's_sign": {"agree": 2, "disagree": 0}, "on_each_pair's_order": {"agree": 1, "disagree": 0}, "mean_difference": 0.13, "mean_absolute_difference_as_percent_of_the_mean_size": 12.2, "mean_absolute_difference_in_changes_between_members_as_percent_of_their_mean_size": 23.2}, "RPBE against r²SCAN+rVV10": {"on_each_member's_sign": {"agree": 2, "disagree": 0}, "on_each_pair's_order": {"agree": 1, "disagree": 0}, "mean_difference": 0.465, "mean_absolute_difference_as_percent_of_the_mean_size": 43.7, "mean_absolute_difference_in_changes_between_members_as_percent_of_their_mean_size": 44.9}, "ωB97M-V on a cluster against r²SCAN+rVV10": {"on_each_member's_sign": {"agree": 2, "disagree": 0}, "on_each_pair's_order": {"agree": 1, "disagree": 0}, "mean_difference": 0.095, "mean_absolute_difference_as_percent_of_the_mean_size": 8.9, "mean_absolute_difference_in_changes_between_members_as_percent_of_their_mean_size": 15.9}}}, {"quantity": "the reaction energy, in eV", "methods_and_checks": ["Plane-wave PAW DFT on slabs in VASP 6.6.1, with no zero-point terms. A learned potential proposed the structures, r²SCAN+rVV10 converged them, and any other method is a single point on those. Where 17 saddles from the same search were set against experiments, mostly for small molecules on silicon and metals, r²SCAN+rVV10's energy from the gas was off by 0.38 eV on average (70% of their mean size), and too low in 16. Against seven measured activation energies of eliminations from silanes, halodisilanes and germanes in the gas, r²SCAN+rVV10 with zero-point terms was off by 0.18 eV on average (8%), and missed our mark on the changes between like reactions (0.28 eV off, or about 100% of their mean size). On those molecules ωB97M-V (7%) and CCSD(T) (5%) met our marks. The highest step of one atom's removal didn't predict the measured activation energies of eight whole etches of Si and SiO₂, and missed our mark. Three of those, all by halogens or their atoms, had a stage for which no path to a stable product was found, and the other five were off by 0.8 eV on average (about 80%). These checks, and any counts of repeated searches, are from calculations in our DFT code, another code. The quickest 26 of 28 steps that were searched afresh in both codes had the same sort of outcome, though in one a search found only a part of the path. Their r²SCAN+rVV10 barriers and other energies differed by a mean 0.018 eV (under 2%), and by at most 0.05 eV but for two reaction energies (0.13 and 0.28 eV), whose searches probably found different products. The other 2 weren't compared. RPBE has no dispersion term, so can put a state that dispersion binds, as it does a large adsorbed molecule, far too high. The methods' agreement is therefore also counted without it. A value “on a cluster” is a hybrid's on the slab, corrected to the named method on a cluster that is cut from it, and so isn't independent of that hybrid's. A relay comes back unchanged, so it can't change this energy. Any differences here only show which forms of the surface and the product each case's search found."], "members": [{"member": "H₂O", "note": "It's to the lowest product found. The path's own is -0.43 eV in r²SCAN+rVV10.", "r²SCAN+rVV10": -0.53, "HSE06-D3(BJ)": -0.42, "rev-vdW-DF2": -0.46, "RPBE": -0.57}, {"member": "none", "note": "Its own record lists a doubt.", "r²SCAN+rVV10": -0.53, "CCSD(T) on a cluster": -0.54, "HSE06-D3(BJ)": -0.43, "rev-vdW-DF2": -0.46, "RPBE": -0.58, "ωB97M-V on a cluster": -0.49}], "agreement": {"margin": 0.03, "all methods but RPBE and CCSD(T) on a cluster and ωB97M-V on a cluster": {"on_each_member's_sign": {"agree": 2, "disagree": 0}, "on_each_pair's_order": {"agree": 0, "disagree": 0, "too_close_to_tell": 1}}, "all methods": {"on_each_member's_sign": {"agree": 2, "disagree": 0}, "on_each_pair's_order": {"agree": 0, "disagree": 0, "too_close_to_tell": 1}}, "HSE06-D3(BJ) against r²SCAN+rVV10": {"on_each_member's_sign": {"agree": 2, "disagree": 0}, "on_each_pair's_order": {"agree": 0, "disagree": 0, "too_close_to_tell": 1}, "mean_difference": 0.105, "mean_absolute_difference_as_percent_of_the_mean_size": 19.8, "mean_absolute_difference_in_changes_between_members_as_percent_of_their_mean_size": null}, "rev-vdW-DF2 against r²SCAN+rVV10": {"on_each_member's_sign": {"agree": 2, "disagree": 0}, "on_each_pair's_order": {"agree": 0, "disagree": 0, "too_close_to_tell": 1}, "mean_difference": 0.07, "mean_absolute_difference_as_percent_of_the_mean_size": 13.2, "mean_absolute_difference_in_changes_between_members_as_percent_of_their_mean_size": null}, "RPBE against r²SCAN+rVV10": {"on_each_member's_sign": {"agree": 2, "disagree": 0}, "on_each_pair's_order": {"agree": 0, "disagree": 0, "too_close_to_tell": 1}, "mean_difference": -0.045, "mean_absolute_difference_as_percent_of_the_mean_size": 8.5, "mean_absolute_difference_in_changes_between_members_as_percent_of_their_mean_size": null}}}]}